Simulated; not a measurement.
{"title": "The residual resistivity of Al3Sc (L12) with Hf on sites of Sc, 2.9 for each 100 of all its sites, which is 12% of its Sc sites", "composition, at.%": {"Sc": 22.1, "Al": 75.0, "Hf": 2.9}, "the perfect crystal": "Al3Sc (L12), Pm-3m (221)", "series": ["The residual resistivity of Al3Sc (L12) with Hf on sites of Sc", "The residual resistivity of Al3Sc (L12) with defects, about 3 for each 100 of all the crystal's sites", "The residual resistivity of aluminides with Hf on sites of the other element, about 3 for each 100 of all the crystal's sites"], "method": "The Kubo–Greenwood formula, summed by our own script on the levels and velocities of plane-wave PAW DFT in VASP 6.6.1, in r²SCAN, PBEsol and LDA, all on structures that PBEsol relaxed at 400 eV on 2×2×2 k-points. Each method has one self-consistent run on each cell, on 8 other inequivalent k-points, at 400 eV, with a Gaussian smearing of 0.1 eV and the PBE PAW datasets Al, Sc_sv and Hf_pv. The runs have no spin, and no moments were tried. A periodic cell conducts perfectly by itself, so each one's conductivity, as a mean over directions, was summed with an added scattering rate η of 0.1 to 0.5 eV (a Lorentzian's half width), and fitted to 1/(ρ + aη) + cη. The result is the cells' mean ρ, and the extrapolation is our own. The atoms are at rest, so it leaves out phonons, as well as grain boundaries, surfaces, spin–orbit coupling and localisation beyond the cell.", "structures found by": "Three supercells of different shapes each had 52 Sc and 156 Al sites. In each, 6 random Sc atoms were replaced by Hf. Each cell was shaken and relaxed on the learned potential PET-MAD, and PBEsol then relaxed its atoms and its cell. The disorder is frozen in, and wasn't annealed. We didn't calculate whether the crystal would hold so much, or would hold it in this form, so a real film may instead have other defects, clusters or a second phase.", "our tests": "We compared about 680 of our results with about 3 defects for each 100 sites, in PBEsol, with the dilute limit by another method and program, which they needn't match exactly. In hosts with ample carriers, about 530 defects with no spin gave a median of 0.99 times that limit, with four fifths between 0.78 and 1.22 times, and all between 0.3 and 2.5. Another 70 weak scatterers, whose limit is under 5 µΩ·cm, gave 0.8 to 2.3 times, and 34 that were run with spin 0.2 to 1.9. In semimetals and other hosts with few carriers, 46 gave 0.1 to 3.3 times. That leaves out the cases that we call unresolved and ten whose guests lay in another place, and no larger amount was compared. The functionals share these errors, so their spread is no bound on them.", "lab check": "This method narrowly passed its lab check on crystals. r²SCAN (or PBEsol, for three with moments) was off by a factor of 1.32 on average, where our limit for passing is 1.35, against the measured residual resistivities of 21 crystals with 2 to 26% of vacancies or solutes. It gave 0.6 to 1.3 times the measured value, but 3.5 times for one nitride whose perfect crystal is unstable. It put in the right order all ten pairs that differ only in amount, and whose measured values differ by over 20%. None had interstitials or exchanged atoms, and none was of NiAl, TiN, Ru, Mo, Rh or Ir.", "doubts": ["Some of these results are doubtful; see the notes after them."], "results": {"r²SCAN": {"the residual resistivity, in µΩ·cm": 3.5, "the same from each cell alone, µΩ·cm": [4.7, 3.0, 2.7], "the same from η of 0.2 to 0.6 eV, µΩ·cm": 4.7, "the same for the perfect crystal, which should give zero, µΩ·cm": 0.2, "states at the Fermi level, per eV and atom": 0.29, "the perfect crystal's states there": 0.29}, "PBEsol": {"the residual resistivity, in µΩ·cm": 3.7, "the same from each cell alone, µΩ·cm": [4.9, 3.3, 3.0], "the same from η of 0.2 to 0.6 eV, µΩ·cm": 5.2, "the same for the perfect crystal, which should give zero, µΩ·cm": 0.3, "states at the Fermi level, per eV and atom": 0.33, "the perfect crystal's states there": 0.31}, "LDA": {"the residual resistivity, in µΩ·cm": 3.7, "the same from each cell alone, µΩ·cm": [4.9, 3.3, 3.0], "the same from η of 0.2 to 0.6 eV, µΩ·cm": 5.2, "the same for the perfect crystal, which should give zero, µΩ·cm": 0.3, "states at the Fermi level, per eV and atom": 0.33, "the perfect crystal's states there": 0.31}}, "the methods' range, as % of their mean": 6, "the resistivity over the number of defects for each 100 of all the sites, µΩ·cm": {"r²SCAN": 1.2, "PBEsol": 1.3, "LDA": 1.3}, "each element's rough share of the states at the Fermi level within the atoms' spheres, in r²SCAN, %": {"Sc": 64, "Al": 28, "Hf": 8}, "the relaxed cells, in PBEsol": {"density, g/cm³": 3.48, "the perfect crystal's density, g/cm³": 3.09, "swelling over the perfect crystal with as many sites, % by volume (unsure by 0.5 points or more)": -0.5, "the largest principal strain of any cell against the perfect crystal, at equal volumes, % (unsure by up to 2 points)": 0.1, "rms move of the atoms from their sites, Å": 0.0, "shortest and typical distance from an atom of the first element to the nearest of the second, Å": {"Hf–Hf": [4.05, 5.12], "Hf–Sc": [4.06, 4.06], "Hf–Al": [2.87, 2.87], "Sc–Sc": [4.06, 4.07], "Sc–Al": [2.87, 2.87], "Al–Al": [2.86, 2.88]}}, "the first cell": {"vectors, Å": [[-0.001, 8.143, -12.213], [0.0, 12.214, 8.141], [16.264, -0.001, 0.0]], "atoms, Å": [["Al", 16.26, 10.18, -10.18], ["Al", 2.03, 8.14, -10.18], ["Al", 2.03, 2.04, 0.0], ["Al", 0.0, 6.11, -2.03], ["Al", 2.03, 4.07, -2.03], ["Al", 2.03, 6.11, -4.07], ["Al", 16.26, 6.11, 2.03], ["Al", 2.03, 4.07, 2.04], ["Al", 2.03, 6.11, -0.01], ["Al", 16.26, 10.18, -6.1], ["Al", 2.03, 8.14, -6.11], ["Al", 2.03, 10.18, -8.14], ["Al", 16.26, 10.18, -2.04], ["Al", 2.03, 8.14, -2.04], ["Al", 2.03, 10.18, -4.07], ["Al", 16.26, 10.18, 2.04], ["Al", 2.03, 8.14, 2.03], ["Al", 2.03, 10.18, 0.0], ["Al", 16.26, 10.18, 6.1], ["Al", 2.03, 16.29, -6.11], ["Al", 2.03, 10.18, 4.07], ["Al", 16.26, 14.25, -6.11], ["Al", 2.03, 12.21, -6.11], ["Al", 2.03, 14.25, -8.14], ["Al", 16.26, 14.25, -2.04], ["Al", 2.03, 12.21, -2.04], ["Al", 2.03, 14.25, -4.07], ["Al", 0.0, 14.25, 2.03], ["Al", 2.03, 12.22, 2.04], ["Al", 2.03, 14.25, 0.0], ["Al", 0.0, 2.04, -2.04], ["Al", 2.03, 12.22, 6.11], ["Al", 2.03, 14.25, 4.07], ["Al", 16.26, 18.32, -2.03], ["Al", 2.03, 16.29, -2.03], ["Al", 2.03, 18.32, -4.07], ["Al", 0.0, 6.11, -6.11], ["Al", 2.03, 4.07, -6.11], ["Al", 2.03, 6.11, -8.14], ["Al", 4.06, 10.18, -10.18], ["Al", 6.1, 8.14, -10.18], ["Al", 6.1, 2.04, 0.0], ["Al", 4.06, 6.11, -2.03], ["Al", 6.1, 4.07, -2.04], ["Al", 6.1, 6.11, -4.07], ["Al", 4.06, 6.11, 2.03], ["Al", 6.1, 4.07, 2.04], ["Al", 6.1, 6.11, 0.0], ["Al", 4.06, 10.18, -6.1], ["Al", 6.1, 8.14, -6.11], ["Al", 6.1, 10.18, -8.14], ["Al", 4.06, 10.18, -2.04], ["Al", 6.1, 8.14, -2.03], ["Al", 6.1, 10.18, -4.07], ["Al", 4.06, 10.18, 2.04], ["Al", 6.1, 8.14, 2.03], ["Al", 6.1, 10.18, 0.0], ["Al", 4.06, 10.18, 6.11], ["Al", 6.1, 16.29, -6.11], ["Al", 6.1, 10.18, 4.07], ["Al", 4.06, 14.25, -6.11], ["Al", 6.1, 12.21, -6.11], ["Al", 6.1, 14.25, -8.14], ["Al", 4.06, 14.25, -2.04], ["Al", 6.1, 12.21, -2.04], ["Al", 6.1, 14.25, -4.07], ["Al", 4.06, 14.25, 2.04], ["Al", 6.1, 12.22, 2.04], ["Al", 6.1, 14.25, 0.0], ["Al", 4.06, 2.04, -2.04], ["Al", 6.1, 12.22, 6.11], ["Al", 6.1, 14.25, 4.07], ["Al", 4.06, 18.32, -2.04], ["Al", 6.1, 16.29, -2.03], ["Al", 6.1, 18.32, -4.07], ["Al", 4.06, 6.11, -6.11], ["Al", 6.1, 4.07, -6.11], ["Al", 6.1, 6.11, -8.14], ["Al", 8.13, 10.18, -10.18], ["Al", 10.17, 8.15, -10.18], ["Al", 10.17, 2.04, 0.0], ["Al", 8.13, 6.11, -2.04], ["Al", 10.17, 4.07, -2.04], ["Al", 10.17, 6.11, -4.07], ["Al", 8.13, 6.11, 2.03], ["Al", 10.17, 4.07, 2.04], ["Al", 10.17, 6.11, 0.0], ["Al", 8.13, 10.18, -6.11], ["Al", 10.17, 8.15, -6.11], ["Al", 10.16, 10.18, -8.14], ["Al", 8.13, 10.18, -2.04], ["Al", 10.17, 8.15, -2.04], ["Al", 10.17, 10.18, -4.07], ["Al", 8.13, 10.18, 2.04], ["Al", 10.17, 8.14, 2.04], ["Al", 10.17, 10.18, 0.0], ["Al", 8.13, 10.18, 6.1], ["Al", 10.17, 16.28, -6.11], ["Al", 10.17, 10.18, 4.07], ["Al", 8.13, 14.25, -6.11], ["Al", 10.17, 12.21, -6.11], ["Al", 10.17, 6.11, 4.07], ["Al", 8.13, 14.25, -2.04], ["Al", 10.17, 12.21, -2.04], ["Al", 10.17, 14.25, -4.07], ["Al", 8.13, 14.25, 2.04], ["Al", 10.17, 12.21, 2.04], ["Al", 10.17, 14.25, 0.0], ["Al", 8.13, 2.04, -2.04], ["Al", 10.17, 12.21, 6.11], ["Al", 10.17, 14.25, 4.07], ["Al", 8.13, 18.32, -2.03], ["Al", 10.17, 16.28, -2.04], ["Al", 10.17, 18.32, -4.07], ["Al", 8.13, 6.11, -6.11], ["Al", 10.17, 16.28, 2.04], ["Al", 10.17, 6.11, -8.14], ["Al", 12.2, 10.18, -10.18], ["Al", 14.23, 8.14, -10.18], ["Al", 14.23, 2.04, 0.0], ["Al", 12.2, 6.11, -2.04], ["Al", 14.23, 4.07, -2.04], ["Al", 14.23, 6.11, -4.07], ["Al", 12.2, 6.11, 2.03], ["Al", 14.23, 4.07, 2.04], ["Al", 14.23, 6.11, 0.0], ["Al", 12.2, 10.18, -6.11], ["Al", 14.23, 8.14, -6.11], ["Al", 14.23, 10.18, -8.14], ["Al", 12.2, 10.18, -2.04], ["Al", 14.23, 8.14, -2.04], ["Al", 14.23, 10.18, -4.07], ["Al", 12.2, 10.18, 2.04], ["Al", 14.23, 8.14, 2.04], ["Al", 14.23, 10.18, 0.0], ["Al", 12.2, 10.18, 6.11], ["Al", 14.23, 16.28, -6.11], ["Al", 14.23, 10.18, 4.07], ["Al", 12.2, 14.25, -6.11], ["Al", 14.23, 12.22, -6.1], ["Al", 14.23, 14.25, -8.14], ["Al", 12.2, 14.25, -2.04], ["Al", 14.23, 12.22, -2.04], ["Al", 14.23, 14.25, -4.07], ["Al", 12.2, 14.25, 2.03], ["Al", 14.23, 12.22, 2.04], ["Al", 14.23, 14.25, 0.0], ["Al", 12.2, 2.03, -2.04], ["Al", 14.23, 12.21, 6.11], ["Al", 14.24, 14.25, 4.07], ["Al", 12.2, 18.32, -2.03], ["Al", 14.23, 16.28, -2.04], ["Al", 14.23, 18.32, -4.07], ["Al", 12.2, 6.1, -6.11], ["Al", 14.23, 16.28, 2.04], ["Al", 14.23, 6.11, -8.14], ["Sc", 16.26, 12.21, 8.14], ["Sc", 16.26, 4.07, 0.0], ["Sc", 0.0, 8.14, -8.14], ["Sc", 0.0, 8.14, -4.07], ["Sc", 16.26, 8.14, -0.01], ["Sc", 16.26, 8.14, 4.07], ["Sc", 16.26, 12.21, -8.14], ["Sc", 16.26, 12.21, -4.07], ["Sc", 0.0, 12.22, 0.0], ["Sc", 0.0, 12.22, 4.07], ["Sc", 0.0, 16.28, 0.0], ["Sc", 4.06, 12.21, 8.14], ["Sc", 4.06, 4.07, -0.01], ["Sc", 4.06, 8.14, -8.14], ["Sc", 4.06, 8.14, -0.01], ["Sc", 4.06, 8.14, 4.07], ["Sc", 4.06, 12.21, -8.14], ["Sc", 4.06, 12.21, -4.07], ["Sc", 4.06, 12.21, 0.0], ["Sc", 4.06, 12.22, 4.07], ["Sc", 4.06, 16.28, -4.07], ["Sc", 4.06, 16.29, 0.0], ["Sc", 8.13, 0.0, 0.0], ["Sc", 8.13, 4.07, -4.07], ["Sc", 8.13, 4.07, 0.0], ["Sc", 8.13, 8.14, -8.14], ["Sc", 8.13, 8.14, -4.07], ["Sc", 8.13, 8.14, 0.0], ["Sc", 8.14, 8.14, 4.07], ["Sc", 8.13, 12.21, -8.14], ["Sc", 8.13, 12.21, -4.07], ["Sc", 8.13, 12.21, 0.0], ["Sc", 8.13, 12.22, 4.07], ["Sc", 8.13, 16.28, -4.07], ["Sc", 8.13, 16.28, 0.0], ["Sc", 12.2, 8.14, -12.21], ["Sc", 12.2, 4.07, -4.07], ["Sc", 12.2, 4.07, 0.0], ["Sc", 12.2, 8.14, -8.14], ["Sc", 12.2, 8.14, -4.07], ["Sc", 12.2, 8.14, 0.0], ["Sc", 12.2, 8.14, 4.07], ["Sc", 12.2, 12.22, -4.07], ["Sc", 12.2, 12.22, 4.07], ["Sc", 12.2, 16.28, -4.07], ["Sc", 12.2, 16.28, 0.0], ["Hf", 0.01, 4.07, -4.07], ["Hf", 16.26, 16.28, -4.07], ["Hf", 4.06, 4.08, -4.07], ["Hf", 4.06, 8.14, -4.07], ["Hf", 12.2, 12.21, -8.14], ["Hf", 12.2, 12.22, 0.0]]}, "notes_on_the_results": {"doubts": ["In r²SCAN, PBEsol and LDA the cells differ so much that the value is over 15% unsure.", "In r²SCAN, PBEsol and LDA a higher range of η moves the value by over 20%."]}, "run_times": ["relaxations with the learned potential PET-MAD, and not DFT, 4 runs (208 atoms): 42 to 47 s each on 4 vCPUs (AMD EPYC).", "PBEsol relaxation, in VASP, 4 runs (208 atoms): 578 to 1,749 s each on 32 vCPUs (AMD EPYC, Intel Xeon).", "r²SCAN single point with optical matrix elements, in VASP, 6 runs (208 atoms): 1,644 to 2,415 s each on 32 vCPUs (AMD EPYC, Intel Xeon).", "PBEsol single point with optical matrix elements, in VASP, 6 runs (208 atoms): 1,026 to 2,054 s each on 32 vCPUs (AMD EPYC, Intel Xeon).", "LDA single point with optical matrix elements, in VASP, 6 runs (208 atoms): 1,024 to 1,569 s each on 32 vCPUs (AMD EPYC, Intel Xeon)."]}